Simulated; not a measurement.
{"formula": "Fe2As", "space_group": "P4/nmm", "property": "the elastic constants, and the bulk, shear and Young's moduli, in a hybrid", "method": {"name": "small strains in a hybrid, starting from the crystal as relaxed in r²SCANh", "program": "dft", "run_in": "r²SCANh", "as_run": ["There are no reliable elastic constants in r²SCANh. By its stresses some strain costs next to nothing, or lowers the energy. That shows little in a magnet with next to no gap, since in our tests of HSE06 this calculation made 3 of 14 such crystals seem unstable, bcc Fe and fcc Ni among them."], "in_general": "The crystal is strained slightly along each independent direction, in the hybrid that relaxed it and its own magnetic order. Each cell's atoms are relaxed on a coarse k-mesh, and r²SCAN's change of stress on a fine one corrects for that, except in a magnetic or correlated insulator, or where a strain nearly closes r²SCAN's gap. The moduli are Hill's means at 0 K. The DFT code relaxes the crystal and each strained cell's atoms, and gives the stresses. Our own scripts combine them and fit the constants.", "caveats": ["Those differ slightly, which adds to the error of any difference between the runs, and can by itself fail a check."]}, "caution": "Some of these results are doubtful; see the notes after them.", "values": {"bulk_modulus_in_GPa": null, "shear_modulus_in_GPa": null, "Young's_modulus_in_GPa": null}, "structure": {"origin_choice": 2, "cell": {"a": 3.867, "c": 5.779}, "sites": [["Fe", "2a", 0.75, 0.25, 0], ["Fe", "2c", 0.25, 0.25, 0.2774], ["As", "2c", 0.25, 0.25, 0.7191]], "relaxed_in": "r²SCANh", "starting_structure": "a measured one from the Crystallography Open Database"}, "notes_on_the_results": {"notes": ["There are no reliable elastic constants in r²SCANh. By its stresses some strain costs next to nothing, or lowers the energy. That shows little in a magnet with next to no gap, since in our tests of HSE06 this calculation made 3 of 14 such crystals seem unstable, bcc Fe and fcc Ni among them.", "A linear fit to the stresses all the same gives, in GPa, C₁₁ = 133, C₁₂ = 133, C₁₃ = 90.6, C₃₃ = 206, C₄₄ = 28.8, C₆₆ = 72.1 (atoms relaxed under strains of about 2%, x along a and y in the plane of a and b). By those the crystal would be mechanically unstable. These numbers may be far off, and don't count as results."]}, "run_times": {"this_calculation": ["r²SCAN relaxation in a fixed cell for the elastic constants, 5 runs (12 atoms, 1,125 k-points, spin-polarised): from 52 s (3 steps) to 5.1 min (6 steps) on 16 vCPUs (AMD EPYC), summing to 15 min.", "r²SCANh relaxation in a fixed cell for the elastic constants, 5 runs (12 atoms, 18 k-points, spin-polarised): from 2.0 min (3 steps) to 3.8 min (5 steps) on 16 vCPUs, summing to 14 min.", "r²SCAN single point for the elastic constants, 9 runs (12 atoms, spin-polarised): from 6 s (18 k-points) to 13 s (36 k-points) on 4 vCPUs, summing to 86 s.", "r²SCAN single point for the elastic constants, 5 runs (12 atoms, 1,125 k-points, spin-polarised): 17 to 75 s each on 16 vCPUs (AMD EPYC), summing to 3.9 min.", "r²SCANh single point for the elastic constants, 4 runs (12 atoms, 36 k-points, spin-polarised): 95 s to 3.3 min each on 16 vCPUs, summing to 9.0 min.", "Together these used 11 vCPU-hours."]}}